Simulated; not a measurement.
{"material": "amorphous SiO₂/largely crystalline HfO₂ with an oxide layer of 75% Al and 25% Po", "family": "dipole layers between amorphous silica and largely crystalline hafnia", "design": {"dopant": "Po", "codopant": "Al", "share": 75}, "added_cations_1e14_per_cm2": {"Al": 5.44, "Po": 1.81}, "method": "Learned potentials made this structure. NEP89 quenched the two films, and PET-MAD relaxed them, and then, with every mass set to 25 u, melted the middle of the stack at 5000 K, held it at 3200 K for 4.5 ps, cooled it to 1400 K in 9 ps and then to 100 K, and relaxed it. r²SCAN at 500 eV (PAW, Γ point, dipole correction) then relaxed it for up to 12 steps, towards 0.12 eV/Å. Atoms tagged 0 stayed where the potentials put them, and those tagged 2 moved as one body. The undoped stacks' and crystalline oxides' values were calculated beforehand in the DFT code, with the same PAW files. A threshold shift is the vacuum step of a blank, which is the same stack with a layer of HfO₂, less this stack's.", "check_against_measurements": "This method missed its check: for six elements, differences between mean shifts were 0.32 V off, where 0.25 was allowed and predicting no change gives 0.44. That supports a large change's direction, and not its size. The other quantities are unchecked. Measured with Al alone, in other stacks: +40 mV for each 10¹⁴/cm² (Suarez-Segovia et al., IEEE Electron Device Letters), and +0.12 V for 0.56 nm of its oxide (Zheng et al., IEEE Transactions on Electron Devices, 2022). No measured shift was compared for Po.", "limits": "There is no silicon channel, gate metal or fixed charge, and the layer was put at the interface by hand. The potentials have no explicit long-range electrostatics. PET-MAD's energies favour large dipoles more than r²SCAN's do, so it probably exaggerates differences between layers. The slab's free faces can set its gap. The melt's height is fixed by an assumed volume for each oxide, which the added thickness mostly repeats.", "note": "This is one small glass. Its step scatters from glass to glass by 0.6 to 1.2 V, depending on the layer, so only the mean of many is a prediction. A state's shares are as the DFT code divides it among the atoms, and another division would give other shares.", "zero_of_the_shifts": "The blank only adds HfO₂ to HfO₂, which should shift nothing, yet its vacuum step lies 0.26 ± 0.05 V from that of the stack with no layer, for an unknown cause. So the zero of these shifts is unsure by about that much, and those from the blank were mostly more negative than the measured ones.", "threshold_shift_of_all_cells_V": {"mean": -0.368, "standard_error": 0.079, "cells": 126, "mean_from_the_stack_with_no_layer": -0.106}, "r2SCAN": {"vacuum_step_hafnia_less_silica_eV": -1.804, "slab_gap_eV": 3.834, "highest_filled_state_shares": {"O": 0.95, "Si": 0.0, "Hf": 0.03, "Al": 0.01, "Po": 0.0}, "lowest_empty_state_shares": {"O": 0.49, "Si": 0.0, "Hf": 0.14, "Al": 0.02, "Po": 0.34}, "threshold_shift_V": 0.311, "largest_force_left_eV_per_angstrom": 0.106, "dopants": {"Al": {"effective_coordination_number": 3.83, "oxygen_bond_angstrom": 1.788, "share_of_its_oxygens_on_Si": 0.32, "share_of_its_oxygens_on_Hf": 0.53}, "Po": {"effective_coordination_number": 2.97, "oxygen_bond_angstrom": 2.01, "share_of_its_oxygens_on_Si": 0.33, "share_of_its_oxygens_on_Hf": 0.17}}, "Si_O_Si_bridges": 45, "oxygens_on_one_Si": 7, "O_O_bonds": 0}, "HSE06_on_that_structure": {"vacuum_step_hafnia_less_silica_eV": -1.918, "slab_gap_eV": 4.855}, "structure_from_the_learned_potentials": {"cell_angstrom": [10.5, 10.5, 29.0], "elements": "O Si Si O O Si Si O O Si O O Si O O O O O Si O O O O O O O O O Si O O Si O O O Si Si O O O Si O O O Si O O Si O O Si Si Si O Si O O O O Si O O Si Si Si O Si Si O O O O Hf Hf O Hf Hf O O O Hf Hf O O O O O O O O O O Hf O O O Hf Hf Hf O O O O O O Hf O Hf O O O O O O O O O Hf Hf Hf O O O Hf O O O Hf O O Hf Hf Hf O O Hf O O Hf O O Hf O Hf O Al Al O Al O Po O Po Al O O O O O Al O O O O Al", "tags": "100010111110100100110000101010101110111100001000010111000110101000100110121112112212122212122221121221112221121211222221211111121211212222111122111111111111111111111", "positions_angstrom": [[0.763, 8.212, 9.957], [2.773, 7.508, 6.19], [5.548, 6.995, 6.994], [3.584, 1.217, 7.935], [2.443, 2.366, 10.052], [3.217, 6.475, 8.7], [10.257, 5.035, 10.706], [3.029, 3.337, 12.472], [3.573, 10.458, 10.191], [3.678, 10.209, 11.847], [8.251, 2.511, 9.319], [2.497, 7.604, 7.789], [3.062, 1.12, 14.755], [8.548, 8.969, 6.032], [0.393, 4.509, 6.768], [10.234, 9.09, 12.167], [6.854, 7.806, 7.506], [10.115, 5.268, 9.131], [3.646, 1.392, 9.515], [3.847, 8.595, 12.029], [9.142, 8.653, 8.602], [6.147, 5.694, 6.232], [2.276, 0.732, 5.802], [8.913, 0.657, 7.569], [1.283, 4.575, 10.991], [10.33, 0.14, 5.424], [1.986, 0.029, 12.024], [8.212, 4.478, 7.476], [0.41, 0.019, 11.685], [4.796, 1.503, 5.652], [9.185, 3.962, 11.279], [2.027, 4.667, 6.722], [3.038, 6.832, 10.25], [7.709, 10.233, 12.658], [5.047, 2.165, 9.893], [0.05, 9.358, 9.022], [5.306, 3.754, 9.669], [3.777, 2.588, 14.923], [3.772, 0.143, 13.646], [1.556, 7.259, 12.375], [6.69, 4.342, 6.933], [7.545, 0.778, 5.308], [4.416, 7.71, 6.037], [2.776, 3.269, 6.312], [6.839, 0.5, 11.475], [5.593, 3.934, 8.075], [2.401, 5.958, 5.754], [9.656, 5.201, 7.584], [9.346, 6.672, 6.973], [7.347, 2.074, 11.777], [8.824, 0.057, 6.037], [2.657, 3.697, 10.96], [0.295, 7.755, 11.459], [9.852, 6.468, 11.331], [1.202, 10.078, 6.13], [2.55, 5.073, 8.21], [4.798, 6.534, 8.354], [9.663, 6.306, 13.964], [3.98, 4.446, 10.284], [6.364, 1.635, 6.065], [6.632, 4.23, 10.478], [6.475, 1.238, 7.648], [7.875, 3.216, 10.732], [3.366, 1.736, 6.419], [7.773, 1.135, 8.631], [0.888, 9.844, 7.72], [3.09, 7.201, 11.808], [8.456, 7.984, 7.298], [6.737, 3.186, 5.82], [3.751, 6.116, 12.805], [7.324, 0.201, 9.926], [1.851, 8.677, 5.536], [4.784, 3.368, 19.482], [4.645, 2.198, 23.266], [7.904, 10.222, 17.857], [6.355, 0.834, 17.383], [0.941, 8.93, 19.333], [2.894, 1.049, 23.69], [2.964, 2.039, 19.618], [9.564, 10.317, 15.248], [2.891, 10.115, 22.162], [6.397, 10.114, 22.161], [4.648, 4.634, 17.78], [4.644, 3.451, 21.684], [1.22, 9.993, 17.586], [6.396, 8.741, 23.631], [9.894, 8.74, 23.642], [8.155, 8.703, 21.679], [1.44, 1.248, 14.978], [2.892, 6.302, 23.691], [6.403, 9.597, 20.102], [4.644, 0.726, 21.875], [9.892, 4.86, 22.167], [8.144, 5.978, 21.871], [6.395, 1.049, 23.689], [4.762, 10.208, 18.118], [8.286, 9.279, 19.483], [4.644, 7.448, 23.263], [0.973, 6.615, 15.108], [1.136, 8.702, 21.679], [8.146, 3.453, 21.682], [8.591, 4.485, 17.956], [2.516, 6.407, 16.359], [10.086, 6.396, 16.497], [1.143, 0.729, 21.874], [2.891, 4.862, 22.169], [4.643, 5.976, 21.876], [1.19, 3.178, 19.444], [6.383, 4.508, 20.08], [6.396, 3.49, 23.637], [1.645, 2.281, 17.38], [8.146, 0.729, 21.871], [9.467, 7.799, 18.958], [4.337, 7.222, 18.774], [1.143, 3.451, 21.687], [2.89, 8.741, 23.631], [6.394, 6.3, 23.69], [8.146, 2.196, 23.264], [6.394, 4.862, 22.166], [8.197, 3.323, 19.603], [4.645, 8.701, 21.679], [4.579, 2.166, 17.511], [2.761, 9.806, 19.836], [2.956, 0.824, 17.994], [7.298, 4.947, 15.58], [9.963, 10.116, 20.072], [9.897, 4.78, 20.113], [8.146, 7.448, 23.262], [9.738, 2.982, 15.698], [9.89, 3.488, 23.64], [5.249, 3.657, 16.17], [2.965, 5.904, 18.166], [1.141, 7.449, 23.263], [3.036, 4.611, 19.951], [9.891, 6.297, 23.691], [9.894, 10.11, 22.164], [9.894, 1.045, 23.692], [1.142, 5.977, 21.875], [4.598, 8.892, 19.59], [3.434, 0.108, 15.99], [1.644, 4.315, 14.867], [10.115, 5.919, 18.426], [2.894, 3.491, 23.642], [1.143, 2.195, 23.269], [6.111, 0.142, 15.532], [0.967, 2.938, 15.828], [5.0, 6.542, 13.985], [5.317, 0.223, 11.846], [3.176, 4.144, 13.983], [1.419, 7.065, 18.985], [7.994, 6.81, 14.88], [10.191, 1.199, 12.567], [8.68, 1.051, 13.947], [4.758, 9.69, 14.999], [6.607, 2.113, 19.165], [1.157, 8.541, 15.098], [1.16, 4.657, 18.076], [6.992, 2.62, 16.433], [10.481, 0.121, 10.087], [0.736, 10.06, 15.777], [4.837, 8.013, 14.865], [4.588, 4.954, 14.78], [6.666, 6.502, 13.412], [9.911, 2.304, 19.398], [8.367, 3.776, 16.357]]}, "structure_after_r2SCAN": {"cell_angstrom": [10.5, 10.5, 29.0], "elements": "O Si Si O O Si Si O O Si O O Si O O O O O Si O O O O O O O O O Si O O Si O O O Si Si O O O Si O O O Si O O Si O O Si Si Si O Si O O O O Si O O Si Si Si O Si Si O O O O Hf Hf O Hf Hf O O O Hf Hf O O O O O O O O O O Hf O O O Hf Hf Hf O O O O O O Hf O Hf O O O O O O O O O Hf Hf Hf O O O Hf O O O Hf O O Hf Hf Hf O O Hf O O Hf O O Hf O Hf O Al Al O Al O Po O Po Al O O O O O Al O O O O Al", "tags": "100010111110100100110000101010101110111100001000010111000110101000100110121112112212122212122221121221112221121211222221211111121211212222111122111111111111111111111", "positions_angstrom": [[0.783, 8.205, 9.945], [2.773, 7.508, 6.19], [5.548, 6.995, 6.994], [3.584, 1.217, 7.935], [2.45, 2.337, 10.051], [3.217, 6.475, 8.7], [10.268, 5.021, 10.7], [3.128, 3.34, 12.425], [3.637, 10.444, 10.172], [3.788, 10.167, 11.808], [8.242, 2.518, 9.309], [2.497, 7.604, 7.789], [3.309, 1.2, 14.643], [8.548, 8.969, 6.032], [0.393, 4.509, 6.768], [10.319, 9.084, 12.177], [6.854, 7.806, 7.506], [10.115, 5.268, 9.131], [3.668, 1.384, 9.509], [3.919, 8.55, 12.018], [9.142, 8.653, 8.602], [6.147, 5.694, 6.232], [2.276, 0.732, 5.802], [8.913, 0.657, 7.569], [1.294, 4.549, 10.987], [10.33, 0.14, 5.424], [2.089, -0.025, 12.019], [8.212, 4.478, 7.476], [0.515, 0.004, 11.675], [4.796, 1.503, 5.652], [9.188, 3.96, 11.284], [2.027, 4.667, 6.722], [3.043, 6.809, 10.256], [7.862, 10.212, 12.656], [5.061, 2.157, 9.9], [0.05, 9.358, 9.022], [5.314, 3.745, 9.663], [4.029, 2.661, 14.793], [3.971, 0.198, 13.534], [1.6, 7.229, 12.374], [6.69, 4.342, 6.933], [7.545, 0.778, 5.308], [4.416, 7.71, 6.037], [2.776, 3.269, 6.312], [6.971, 0.44, 11.467], [5.593, 3.934, 8.075], [2.401, 5.958, 5.754], [9.656, 5.201, 7.584], [9.346, 6.672, 6.973], [7.397, 2.037, 11.772], [8.824, 0.057, 6.037], [2.673, 3.68, 10.933], [0.333, 7.745, 11.445], [9.886, 6.467, 11.307], [1.202, 10.078, 6.13], [2.55, 5.073, 8.21], [4.798, 6.534, 8.354], [9.876, 6.301, 13.848], [3.979, 4.446, 10.245], [6.364, 1.635, 6.065], [6.628, 4.206, 10.499], [6.475, 1.238, 7.648], [7.883, 3.204, 10.733], [3.366, 1.736, 6.419], [7.773, 1.135, 8.631], [0.888, 9.844, 7.72], [3.132, 7.18, 11.803], [8.456, 7.984, 7.298], [6.737, 3.186, 5.82], [3.798, 6.114, 12.837], [7.429, 0.168, 9.912], [1.851, 8.677, 5.536], [5.148, 3.492, 19.306], [5.027, 2.314, 23.08], [8.265, 10.322, 17.684], [6.696, 0.913, 17.241], [1.305, 9.006, 19.182], [3.276, 1.165, 23.504], [3.324, 2.146, 19.472], [9.794, 10.33, 15.157], [3.274, 10.231, 21.977], [6.779, 10.229, 21.975], [4.985, 4.728, 17.588], [5.026, 3.566, 21.498], [1.548, 10.071, 17.44], [6.779, 8.857, 23.445], [10.277, 8.856, 23.456], [8.537, 8.818, 21.494], [1.692, 1.296, 14.878], [3.274, 6.418, 23.506], [6.771, 9.696, 19.913], [5.027, 0.842, 21.689], [10.274, 4.976, 21.981], [8.526, 6.094, 21.686], [6.777, 1.164, 23.503], [5.114, 10.296, 17.952], [8.663, 9.373, 19.307], [5.026, 7.564, 23.077], [1.233, 6.708, 14.924], [1.518, 8.818, 21.494], [8.529, 3.568, 21.496], [8.956, 4.559, 17.768], [2.83, 6.502, 16.14], [10.375, 6.552, 16.34], [1.525, 0.845, 21.688], [3.273, 4.977, 21.984], [5.025, 6.091, 21.69], [1.554, 3.3, 19.276], [6.751, 4.621, 19.891], [6.778, 3.606, 23.451], [1.967, 2.357, 17.243], [8.528, 0.845, 21.685], [9.839, 7.886, 18.816], [4.704, 7.331, 18.539], [1.525, 3.567, 21.501], [3.272, 8.857, 23.445], [6.776, 6.416, 23.504], [8.528, 2.312, 23.079], [6.776, 4.978, 21.98], [8.58, 3.427, 19.424], [5.027, 8.816, 21.494], [4.916, 2.25, 17.368], [3.135, 9.896, 19.655], [3.291, 0.91, 17.869], [7.586, 5.052, 15.448], [10.334, 10.215, 19.889], [10.272, 4.887, 19.926], [8.528, 7.564, 23.076], [10.016, 3.018, 15.53], [10.272, 3.604, 23.455], [5.548, 3.703, 15.998], [3.317, 6.014, 17.939], [1.523, 7.565, 23.078], [3.401, 4.735, 19.762], [10.273, 6.412, 23.506], [10.276, 10.226, 21.979], [10.276, 1.161, 23.506], [1.524, 6.093, 21.69], [4.968, 8.971, 19.407], [3.761, 0.213, 15.87], [1.893, 4.398, 14.764], [10.483, 6.023, 18.232], [3.276, 3.607, 23.456], [1.525, 2.311, 23.083], [6.442, 0.22, 15.367], [1.242, 3.005, 15.702], [5.201, 6.611, 13.874], [5.46, 0.076, 11.752], [3.411, 4.262, 13.858], [1.78, 7.148, 18.794], [8.199, 6.864, 14.674], [10.315, 1.206, 12.534], [8.834, 1.033, 13.919], [5.05, 9.787, 14.868], [6.977, 2.224, 18.98], [1.43, 8.631, 14.958], [1.523, 4.751, 17.872], [7.313, 2.686, 16.233], [10.54, 0.113, 10.091], [0.985, 10.132, 15.658], [5.153, 8.103, 14.74], [4.871, 5.005, 14.65], [6.856, 6.528, 13.243], [10.284, 2.403, 19.263], [8.673, 3.864, 16.178]]}, "run_times": ["melt and quench of 2 cells with the learned potential PET-MAD, 64 runs (165 atoms): 3,810 to 7,407 s each on 4 vCPUs (AMD EPYC).", "r²SCAN relaxation, 127 runs (165 atoms): 298 to 1,766 s each on 16 vCPUs (AMD EPYC, Intel Xeon).", "HSE06 single point, 4 runs (165 atoms): 636 to 881 s each on 16 vCPUs (AMD EPYC, Intel Xeon)."]}